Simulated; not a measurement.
{"formula": "Ge4Te3Se", "space_group": "P2/c", "property": "surface energy and band edges", "of": {"face": "(0 1 0)", "termination": "Te, with Se at 0.13 Å beneath it as cut"}, "method": {"name": "r²SCAN+rVV10 on a slab, with HSE06 for the band edges that are marked so", "program": "dft", "known_error": "In our tests on ten faces, ionisation energies were on average 0.4 eV off in HSE06 and 0.8 in r²SCAN, and up to 1.1 and 1.7 too low (MgO), and seven faces' affinities 0.3 and 0.4 eV off on average, and up to 0.9 and 1.2; the surface energy is untested."}, "notes": ["The cut breaks 8.2 Ge–Te (3.07 Å) bonds per nm², besides 8.2 Ge–Se (3.22 Å) contacts, for the two new faces together.", "The slab is bare and stoichiometric. A learned potential (PET-OMat) chose its cut and starting positions, from which r²SCAN+rVV10 relaxed it, with its middle held. A reconstruction may have been missed.", "The values leave out spin–orbit coupling."], "caution": "Some of these results are doubtful; see the notes after them.", "structure": {"cell": {"a": 7.178, "b": 8.523, "c": 7.197, "beta": 109.95}, "sites": [["Ge", "4g", 0.2473, 0.1483, 0.4917], ["Ge", "4g", 0.2679, 0.3413, 0.0157], ["Te", "2e", 0, 0.3722, 0.25], ["Te", "2e", 0, 0.8774, 0.25], ["Te", "2f", 0.5, 0.6231, 0.25], ["Se", "2f", 0.5, 0.1377, 0.25]], "relaxed_in": "r²SCAN+rVV10", "starting_structure": "a calculated one from the Alexandria database", "slab": {"atoms": 48, "thickness_A": 25.6, "surface_cell": {"a": 7.18, "b": 7.2, "gamma": 109.9}}}, "values": {"surface_energy_J_per_m2": 0.34, "ionisation_energy_eV": 4.52, "electron_affinity_eV": 4.2, "ionisation_energy_hse06_eV": 4.58, "electron_affinity_hse06_eV": 3.99, "gap_at_face_eV": 0.32, "tensile_surface_stress_averaged_over_directions_N_per_m": 0.5, "outer_atoms_move_out_from_slab_middle_A": {"Te": 0.14}}, "ground_state": {"method": "r²SCAN+rVV10", "program": "dft", "energy_above_hull_meV_per_atom": 60, "magnetic_order": "none"}, "notes_on_the_results": {"notes": ["Relaxed in a learned potential, the crystal itself gains a little by distorting, which may have lowered this surface energy by up to 0.03 J/m².", "Another cut of this face gives 0.36 J/m².", "The remaining notes are on the crystal's structure and ground state.", "In r²SCAN+rVV10, a gap as narrow as this crystal's is often half the real one, or less."]}, "run_times": {"this_property": ["The learned potential PET-OMat, first guess at the structure, which DFT may not use (16 atoms): 11 s on 4 vCPUs (AMD EPYC).", "The learned potential PET-OMat, screening and relaxations of candidate slabs, 4 runs (at most 128 atoms): from 43 s (1 face) to 6.1 min (15 faces) on 16 vCPUs, summing to 9.3 min.", "r²SCAN+rVV10 relaxation in a fixed cell, 2 runs (16 k-points, cell with vacuum, 5 steps): 4 s (32 atoms) and 6 s (48 atoms) on one H100 GPU.", "r²SCAN+rVV10 relaxation in a fixed cell, 6 runs (cell with vacuum): from 17 s (32 atoms, 9 k-points, 5 steps) to 39 s (48 atoms, 12 k-points, 5 steps) on 16 vCPUs, summing to 3.2 min.", "r²SCAN+rVV10 single point, 10 runs: from 7 s (32 atoms, 9 k-points, cell with vacuum) to 45 s (48 atoms, 16 k-points, cell with vacuum) on 16 vCPUs, summing to 3.5 min.", "r²SCAN+rVV10 single point, 5 runs: from 28 s (16 atoms, 4×4×4 k-mesh) to 64 s (48 atoms, 16 k-points, cell with vacuum) on 4 vCPUs, summing to 3.7 min.", "r²SCAN+rVV10 single point with band energies, 4 runs (48 atoms, 16 k-points, bands at 20 k-points, cell with vacuum): 43 to 79 s each on 16 vCPUs, summing to 4.3 min.", "r²SCAN+rVV10 single point with band energies, 2 runs (16 atoms, bands at 1 k-point): 18 s (48 k-points) and 19 s (40 k-points) on 4 vCPUs (Intel Xeon 6975P-C).", "HSE06 single point with band energies (16 atoms, 40 k-points, bands at 8 k-points): 59 s on 32 vCPUs (Intel Xeon).", "HSE06 single point, 4 runs (32 atoms, cell with vacuum): from 56 s (4 k-points) to 2.5 min (9 k-points) on 16 vCPUs, summing to 6.5 min.", "Together these used 8.0 vCPU-hours and 10 s of an H100.", "These runs were for 4 cuts of its faces together."]}}